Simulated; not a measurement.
{"formula": "ScNiGa3", "space_group": "Pnma", "property": "optical response and colour of a metal", "method": {"name": "r²SCAN", "program": "dft", "known_error": "In our tests on 21 metals, its reflectance near 633 nm missed the measured one by 4 percentage points in the median, but by 19 to 28 in copper, TiN and AuAl₂, and in an earlier test by 38 in VN."}, "notes": ["The spectrum is that of independent particles, without local fields or spin–orbit coupling. The free electrons' damping isn't calculated, but taken as 0.1 eV. The transitions between bands are smeared by 0.1 eV, and their lifetimes, which would smooth peaks and dips, are left out.", "A reflectance is a flat surface's at normal incidence, and the colour is that of its mirror reflection in daylight. They and ε are means over polarisations. The film is free-standing and has that mean ε, and the sunlight is AM1.5G. The sphere is far smaller than the wavelength, and a value for a range is a mean over photon energy. The dip is the lowest clear local minimum from 390 to 750 nm, and its place is only rough.", "The lowest plasmon is taken as the first energy at which ε₁ rises through zero with an ε₂ under 2, or under 5 if that zero is sharp. The strongest peak of energy loss can lie far higher. Over 8 eV ε₁ often grazes zero, so the plasmon can be many eV wide, and another zero could have counted. Its energy hasn't been tested against measurement."], "structure": {"cell": {"a": 7.901, "b": 3.937, "c": 10.191}, "sites": [["Sc", "4c", 0.1973, 0.25, 0.016], ["Ni", "4c", 0.1057, 0.25, 0.3538], ["Ga", "4c", 0.0597, 0.25, 0.5862], ["Ga", "4c", 0.3546, 0.25, 0.715], ["Ga", "4c", 0.3963, 0.25, 0.311]], "relaxed_in": "r²SCAN", "starting_structure": "a calculated one from the Alexandria database"}, "values": {"unscreened_plasma_energy_of_free_electrons_eV": 3.6, "least_unscreened_plasma_energy_over_polarisations_eV": 2.4, "polarisation_of_plasmon_and_onset": "along b", "lowest_plasmon_eV": 14.83, "interband_onset_eV": null, "reflectance_percent": {"450 nm": 54, "550 nm": 49, "633 nm": 53, "650 nm": 54}, "permittivity_at_633_nm": {"ε1": 0.85, "ε2": 20}, "dip_in_reflectance": {"wavelength_nm": 530, "reflectance_percent": 49}, "interband_ε2": {"0.5 eV": 76, "0.75 eV": 43, "1 eV": 30, "1.25 eV": 25, "1.5 eV": 24, "2 eV": 19, "3 eV": 17, "5 eV": 11}, "colour_CIELAB": {"L*": 76, "a*": 4, "b*": -4, "C*": 5}, "sunlight_absorbed_by_an_opaque_piece_percent": 43, "daylight_through_a_10_nm_film_percent": 24, "width_of_hyperbolic_range_eV": 0.0, "absorption_of_a_small_sphere_in_water_um2_per_um3": {"400 to 700 nm": 12, "700 to 1350 nm": 5.4}, "mean_interband_ε2_from_800_to_2500_nm": 36}, "ground_state": {"method": "r²SCAN", "program": "dft", "energy_above_hull_meV_per_atom": 33, "magnetic_order": "none"}, "notes_on_the_results": {"notes": ["The free electrons' plasma energy is 3.60 eV (2.9 along a, 5.0 along b and 2.4 along c). The plasmon is given for light polarised along b, where the crystal conducts best. That polarisation's ε₁ first rises through zero at 1.39 eV, but with an ε₂ of 17 that is too damped to count as a plasmon. The lowest zero that is sharp, or has little loss, is the plasmon at 14.83 eV.", "For light polarised along b, the ε₂ of the transitions between bands is already over 1 at 0.3 eV, the lowest energy that is looked at, so no onset is given. A clear window, in which it stays under 1 just above the plasmon, is looked for only where the plasmon lies under 5 eV.", "At 633 nm, by axis, ε is 1.9 + 23i along a, 2.0 + 17i along b and −1.3 + 21i along c. Depending on the polarisation, it reflects 54% along a, 50% along b and 56% along c, a contrast of 6 points.", "The absorption of a small sphere of it in water has no strong, clear peak between 0.5 and 5 eV, but rises to 48 μm² per μm³ by 5 eV. The sphere's plasmon needs ε₁ near −3.5 and a small ε₂.", "From 0.3 eV, the lowest energy that is looked at, to 1.38 eV, ε₁ is negative for one polarisation and positive for another, and that is the widest of several such stretches. But to count as hyperbolic it has to be larger in size than ε₂ in both, and no such range is 0.05 eV wide. Within that stretch it comes nearest at 1.24 eV, where ε is 10 + 35i along a, −5.4 + 18i along b and −3.9 + 25i along c."]}, "run_times": {"this_property": ["r²SCAN single point with independent-particle optics (20 atoms, 192 k-points, 96-point k-mesh for the optics, 275 bands, k·p interpolation between the k-points): 74 s on 16 vCPUs (AMD EPYC)."]}}